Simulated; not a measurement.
{"formula": "BaAg2SnS4", "space_group": "I222", "property": "the gap in a hybrid made for molecules, with unscreened exchange at long range", "method": {"name": "a long-range corrected hybrid, starting from the crystal as relaxed in r²SCAN", "program": "dft", "settings": {"hybrid": "LC-wPBE"}, "run_in": "LC-ωPBE", "as_run": ["The DFT code calculated the crystal as relaxed in r²SCAN, with no atom moved, in LC-ωPBE, which has no exact exchange at short range and 100% at long range, on PBE."], "in_general": "CAM-B3LYP (Yanai et al., 2004) and LC-ωPBE (Vydrov and Scuseria, 2006) lack a crystal's screening. Spin–orbit coupling and zero-point motion are left out. Allowing for those, in our tests CAM-B3LYP's gaps were 1 to 3 eV too wide in semiconductors and main-group oxides, and LC-ωPBE's 4 to 5, reaching 5 and 7 with partly filled d shells. CAM-B3LYP was within about 1 eV in alkali halides and alkaline-earth fluorides. The DFT code gives the levels and the moments. Our own scripts find the band edges, taking levels between the k-mesh's points from a like hybrid of shorter range."}, "notes": ["The DFT code calculated the crystal as relaxed in r²SCAN, with no atom moved, in LC-ωPBE, which has no exact exchange at short range and 100% at long range, on PBE."], "values": {"band_gap_by_LC-ωPBE_in_eV": 6.1}, "structure": {"cell": {"a": 6.862, "b": 7.232, "c": 8.188}, "sites": [["Ag", "4i", 0, 0, 0.3134], ["Ba", "2b", 0.5, 0, 0], ["Sn", "2d", 0, 0.5, 0], ["S", "8k", 0.2031, 0.3088, 0.1701]], "relaxed_in": "r²SCAN", "starting_structure": "a measured one from the Crystallography Open Database"}, "notes_on_the_results": {"notes": ["Band gap (LC-ωPBE): 6.10 eV, indirect, from the zone-boundary point k = (0, 0, 1) to Γ. The least direct gap is 6.57 eV, at the zone-boundary point k = (0, 0, 1). r²SCAN's own gap is 0.82 eV, and its least direct gap is 1.30 eV. Here k is in the reciprocal axes of the conventional cell."]}, "run_times": {"this_calculation": ["LC-ωPBE single point (8 atoms, 96 k-points): 14 min on 16 vCPUs (AMD EPYC)."]}}